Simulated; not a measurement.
{"formula": "La3MgFe8", "space_group": "R3m", "property": "orbital make-up of the electronic states", "method": {"name": "r²SCAN, with Löwdin's projections of the states", "program": "our DFT code", "known_error": "In our tests on 61 crystals, our DFT code and VASP agreed within 0.05 eV on a centre and 1 point on a share nine times in ten, but another choice of orbitals often changes a share by 10 to 60% of itself, and typically moves a centre by 0.1 eV, or by 0.3 for an early metal's d and 0.7 for a metal's p."}, "notes": ["Our DFT code projects the states on free atoms' orbitals, made orthogonal by Löwdin's method, and our own script averages over energy, so counts and shares are approximate.", "A shell's centre is the mean energy of the middle 80% of its filled states, over all its element's atoms, and its marks are the means around their 10% and 90% points. Its count includes its share of the bonds, so a formally empty shell has one too.", "Energies are from the Fermi level, and states are counted down to −12 eV, or −17 for La 5d. A shell may have gaps between its marks, so its centre is a mean and needn't be a level. Weight in a distant band can pull a mark far out, and the centre too.", "Densities of states are of both spins, and are converged to about 5%, except beside narrow peaks and in dips. Those at the Fermi level are averaged over about 0.1 eV, so beside a steep edge they take in its tail.", "The rest of the states lies in shells that aren't named, such as most elements' outer s, or in no orbital, as between the atoms. Most metals' empty p shells aren't projected on, so their neighbours' counts and shares take in part of that weight.", "The d shell of La is wide enough to take in part of the neighbours' states, so its weight in the filled states and at the Fermi level can be too high.", "The f shell of La is empty in the free atom, so its count is mixed in from other states, and its weight in the filled states and at the Fermi level depends much on the projection.", "The remaining notes are on the crystal's structure and ground state.", "r²SCAN puts the magnetic metals Cr, Fe and Co too low in energy beside many of their compounds, so one that has been made can seem unstable, most of all where that element is among its competing phases.", "r²SCAN can give a metal moments that are too large, or that the real one lacks, and can choose the wrong order."], "values": {"filled_shells": {"La 5d": {"electrons_per_atom": 2.9, "centre_eV": -2.35, "lower_mark_eV": -4.5, "upper_mark_eV": -0.6}, "La 4f": {"electrons_per_atom": 0.2, "centre_eV": -1.48, "lower_mark_eV": -3.4, "upper_mark_eV": -0.3}, "Fe 3d": {"electrons_per_atom": 6.7, "centre_eV": -2.48, "lower_mark_eV": -3.9, "upper_mark_eV": -0.8}}, "states_at_the_fermi_level_per_eV_per_atom": 0.75, "mean_states_per_eV_per_atom_in_ranges_from_the_fermi_level": {"−1.5 to 0 eV": 1.15, "−0.3 to 0 eV": 0.64, "0 to 0.3 eV": 0.95, "0 to 1.5 eV": 0.98}, "shares_at_the_fermi_level_percent": {"Fe 3d": 63, "La 5d": 16, "La 4f": 3, "the rest": 19}, "states_at_the_fermi_level_per_eV_per_atom_of_its_element": {"La 5d": 0.48, "La 4f": 0.078, "Fe 3d": 0.71}}, "structure": {"cell": {"a": 5.247, "c": 25.749}, "sites": [["La", "3a", 0, 0, 0], ["La", "3a", 0, 0, 0.1279], ["La", "3a", 0, 0, 0.5064], ["Mg", "3a", 0, 0, 0.6297], ["Fe", "3a", 0, 0, 0.316], ["Fe", "3a", 0, 0, 0.8158], ["Fe", "9b", 0.1686, 0.8314, 0.397], ["Fe", "9b", 0.1675, 0.8325, 0.9023]], "relaxed_in": "r²SCAN", "starting_structure": "a guess, made by putting other elements into a known structure and scaling its cell"}, "ground_state": {"method": "r²SCAN", "program": "our DFT code", "energy_above_hull_meV_per_atom": 229, "magnetic_order": "ferromagnetic"}, "notes_on_the_results": {"notes": ["Within 1.5 eV of the Fermi level the density of states, per eV and atom and averaged over about 0.1 eV, is highest (1.86) at −1.10 eV. It stays above half of that from −1.63 to −0.38 eV, which reaches beyond those 1.5 eV. Within 1.5 eV of the Fermi level it is lowest (0.61) at −0.15 eV."]}, "run_times": {"this_property": ["Our DFT code, r²SCAN single point with density of states (12 atoms, 8×8×8 k-mesh, 15×15×15 k-mesh for the density of states, spin-polarised): 4.7 min on 16 vCPUs (Intel Xeon)."]}}